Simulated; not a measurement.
{"material": "amorphous Hf₅₈La₃₅Y₇ oxide", "family": "amorphous high-κ oxides", "design": {"base": "Hf", "second": "La", "second_percent": 35, "third": "Y", "third_percent": 7, "fourth": null, "fourth_percent": 0, "nitrogen": 0}, "nominal_atomic_percent": {"Hf": 20.79, "La": 12.54, "O": 64.16, "Y": 2.51}, "method": "The learned potential PET-MAD-S 1.6 cooled 6 melts of about 100 atoms (starting temperature 4200 to 4500 K) at 93 to 99 K/ps, with its pressure corrected to DFT's, to 45% of their starting temperature, and then to 300 K in a few ps. r²SCAN+rVV10 then relaxed each glass's atoms and volume at 0 K. Springs kept the hot anions from pairing. So fast a quench leaves more disorder than a real glass has, and the composition may really crystallise or unmix. VASP then calculated the cells in r²SCAN+rVV10 at one k-point, without spin. A cell counts as relaxed if no force is over 0.15 eV/Å. A learned potential proposes how the ions follow a strain or a field, and directions in which it slides are pinned. That can leave one cell's modulus a fifth too high. The moduli are Voigt's averages, an upper bound. Neighbours are counted within 1.32 times the cation's usual distance to its three nearest anions, and their means are over the cations. The mean bond length averages each kind of bond's median. The formation energy is from the elements' crystals and molecules, whose runs had their own cutoff and k-meshes, with no correction. The electrons' responses are plain r²SCAN's. The spectrum is of independent electrons on a finer mesh, with the empty bands raised by HSE06's shift. Tauc's line is fitted where α is 30,000 to 200,000 per cm, and no gap is given where it ends well below the cells' lowest transitions. The index is at 633 nm, from ε∞ in a finite field, with that spectrum's dispersion.", "check_against_measurements": {"summary": "Against measurements on dense films and bulk glasses of oxides and oxynitrides, this method's mean error, and its root-mean-square error in a change, were: density 1% low and 5% (45 cases); Young's modulus 18% low and 21% (29 cases); index 1% high and 3% (34 cases); dielectric constant κ 3% low and 37% (76 cases); Tauc gap 13% low and 23% (31 cases, and 1 with no value). Over amorphous materials of all sorts, they were 1% high and 2% for 50 bond lengths, and 1% high and 13% for 53 coordination numbers. No formation energy or thermal conductivity was compared.", "properties": {"density": {"bar": "met", "least_change_taken_as_resolved": "12%"}, "Young's modulus": {"bar": "missed, with an error in a change of 21% (23% among films), against a bar of 11% and 64% for predicting no change", "least_change_taken_as_resolved": "26%"}, "refractive index": {"bar": "missed, with an error in a change of 4.1% among films, against a bar of 3.5% and 19% for predicting no change", "least_change_taken_as_resolved": "7%"}, "dielectric constant κ": {"bar": "missed, with an error in a change of 37% (45% among films), against a bar of 15% and 90% for predicting no change", "least_change_taken_as_resolved": "57%"}, "Tauc gap": {"bar": "missed, with an error in a change of 23%, against a bar of 9% and 39% for predicting no change", "least_change_taken_as_resolved": "26%"}, "mean bond length": {"bar": "missed, with an error in a change of 2.7% among films, against a bar of 2% and 22% for predicting no change", "least_change_taken_as_resolved": "4%"}, "mean coordination number": {"bar": "missed, with an error in a change of 13% (15% among films), against a bar of 10% and 69% for predicting no change", "least_change_taken_as_resolved": "17%"}}}, "known_limit": "In the comparison with measurements, five of nine films with much La or Zr had a calculated κ of 1.6 to 1.8 times the measured one, though two of LaLuO₃ had a third too little. So a rise in κ that comes from adding either may not be real.", "density_g_per_cm3": {"mean": 7.869, "standard_error": 0.079, "cells": 6}, "youngs_modulus_gpa": {"mean": 107.567, "standard_error": 4.147, "cells": 6}, "refractive_index": {"mean": 2.054, "standard_error": 0.013, "cells": 4}, "static_dielectric_constant": {"mean": 21.464, "standard_error": 1.281, "cells": 4}, "tauc_gap_ev": {"mean": 5.475, "standard_error": 0.05, "cells": 4}, "mean_coordination": {"mean": 6.437, "standard_error": 0.075, "cells": 6}, "mean_bond_length_angstrom": {"mean": 2.263, "standard_error": 0.007, "cells": 6}, "formation_energy_ev_per_atom": {"mean": -3.766, "standard_error": 0.008, "cells": 6}, "reuss_lower_bound_on_youngs_modulus_gpa": 96.097, "neighbours": {"Hf": {"O": {"number": 5.984, "median_distance_angstrom": 2.088}}, "La": {"O": {"number": 7.187, "median_distance_angstrom": 2.499}}, "O": {"Hf": {"number": 1.943, "median_distance_angstrom": 2.088}, "La": {"number": 1.4, "median_distance_angstrom": 2.499}, "Y": {"number": 0.252, "median_distance_angstrom": 2.297}}, "Y": {"O": {"number": 6.467, "median_distance_angstrom": 2.297}}}, "spectrum": {"note": "Near and below the gap it includes the defect states that so fast a quench leaves.", "photon_energy_ev": [4.5, 5.0, 5.5, 6.0, 6.5, 7.0, 7.5, 8.0, 8.5], "epsilon_2": [0.0, 0.0, 0.05, 0.424, 1.492, 3.11, 4.396, 4.924, 5.065]}, "notes_on_the_results": {"remarks": ["HSE06's highest filled and lowest empty levels at Γ, which may be a defect's, lie 5.36, 5.28, 5.28, 5.30 eV apart in the cells. It puts the six levels on each side of the gap 1.12 eV further apart, on average, than r²SCAN does.", "Tauc's line is fitted to the cells' mean r²SCAN spectrum of independent electrons, raised by that much, where α is 30,000 to 200,000 cm⁻¹. α first reaches 10,000 cm⁻¹ at 5.60 eV and 100,000 cm⁻¹ at 6.25 eV.", "The cells' own indices are 2.081, 2.061, 2.017, 2.055, and those cells' mean density is 7.872 g/cm³."]}, "run_times": ["melt and quench on the learned potential PET-MAD-S 1.6 (with VASP's single points, to correct its pressure), 6 runs (98 to 103 atoms): 11,601 to 18,518 s each on 4 vCPUs (AMD EPYC, Intel Xeon).", "r²SCAN+rVV10 relaxation in VASP, 6 runs (98 to 103 atoms): 521 to 3,084 s each on 16 vCPUs (AMD EPYC, Intel Xeon).", "r²SCAN response to a field in VASP, 4 runs (98 to 103 atoms): 2,465 to 4,354 s each on 16 vCPUs (AMD EPYC, Intel Xeon).", "r²SCAN+rVV10 force constants in VASP, 4 runs (98 to 103 atoms): 868 to 1,456 s each on 16 vCPUs (AMD EPYC, Intel Xeon).", "r²SCAN+rVV10 elastic constants in VASP, 6 runs (98 to 103 atoms): 1,735 to 5,189 s each on 16 vCPUs (AMD EPYC, Intel Xeon).", "HSE06 levels in VASP, 4 runs (98 to 103 atoms): 354 to 685 s each on 16 vCPUs (AMD EPYC, Intel Xeon).", "r²SCAN optical spectrum in VASP, 4 runs (98 to 103 atoms): 773 to 1,609 s each on 16 vCPUs (AMD EPYC, Intel Xeon).", "r²SCAN response to a field in VASP (again, by damped steps, as the Born charges had missed their sum rule) (103 atoms): 2,799 s on 16 vCPUs (Intel Xeon)."]}